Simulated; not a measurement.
{"material": "amorphous Ge₈Sb₂Te₁₁", "nominal_atomic_percent": {"Ge": 38.1, "Sb": 9.52, "Te": 52.38}, "how_its_cells_were_made": "A learned potential (a NEP) cooled 6 melts of about 102 atoms (starting temperature 1200 K) at 0.7 to 6.3 K/ps, under 0.3 GPa, and another, PET-MAD, annealed them. VASP, in r²SCAN+rVV10 without spin, then relaxed each glass's atoms and volume at 0 K. The melts were cooled under a load, which was chosen to bring six trial glasses near their measured densities. So fast a quench leaves more disorder than a real glass has, and the composition may really crystallise or unmix.", "cell": "Number 3 of 6. One cell's values scatter about the glass's.", "atoms_in_the_cell": {"Ge": 39, "Sb": 10, "Te": 54}, "structure": {"method": "A learned potential's quench, last relaxed in r²SCAN+rVV10 by our DFT code.", "cubic_cell_side_angstrom": 14.798, "positions_angstrom": {"Ge": [[9.33, 6.07, 8.6], [2.01, 13.81, 3.33], [1.32, 3.83, 0.11], [13.86, 6.0, 11.65], [13.97, 0.64, 1.6], [5.84, 7.98, 1.64], [14.63, 2.27, 11.02], [11.01, 8.31, 14.27], [11.99, 10.23, 2.66], [11.41, 12.17, 13.9], [12.6, 12.26, 5.64], [2.65, 11.88, 7.92], [5.37, 11.94, 11.71], [0.3, 4.57, 10.08], [8.96, 13.99, 11.14], [10.29, 6.66, 2.61], [2.98, 7.12, 8.38], [7.31, 5.26, 11.73], [13.55, 1.53, 4.14], [4.48, 12.09, 1.34], [10.58, 3.04, 6.14], [4.93, 1.28, 1.75], [8.51, 12.57, 4.98], [12.73, 1.58, 12.58], [13.93, 8.03, 10.24], [2.85, 6.02, 3.42], [7.24, 2.81, 3.92], [2.66, 5.1, 9.85], [1.82, 3.06, 5.76], [6.4, 10.48, 1.81], [9.8, 0.23, 3.95], [5.98, 13.27, 8.45], [14.33, 5.4, 7.81], [8.22, 8.5, 5.04], [3.66, 6.04, 11.96], [5.02, 3.87, 0.5], [1.96, 14.32, 13.82], [8.31, 5.06, 3.3], [5.6, 6.63, 8.17]], "Sb": [[11.36, 4.79, 11.96], [11.31, 10.87, 9.11], [9.02, 2.14, 9.91], [8.06, 12.86, 0.63], [14.36, 12.99, 10.79], [0.44, 9.26, 5.31], [7.73, 4.44, 0.61], [3.12, 0.65, 9.59], [2.1, 10.35, 13.15], [14.02, 6.93, 1.66]], "Te": [[11.42, 3.61, 9.35], [7.73, 1.32, 1.8], [2.42, 12.67, 11.43], [7.21, 4.3, 9.14], [4.72, 13.78, 3.42], [4.82, 9.77, 13.34], [8.44, 12.91, 7.7], [6.52, 10.64, 4.56], [7.52, 7.13, 14.58], [9.84, 14.44, 13.68], [2.14, 1.91, 12.26], [13.99, 3.04, 6.61], [0.71, 4.44, 2.8], [7.7, 8.31, 7.73], [5.73, 7.48, 10.7], [1.56, 8.44, 2.8], [13.96, 14.07, 13.46], [0.75, 6.39, 13.63], [11.99, 14.77, 5.81], [3.0, 10.3, 5.74], [12.61, 7.41, 8.04], [3.47, 3.15, 8.18], [8.14, 11.34, 11.24], [3.84, 6.34, 0.83], [1.56, 8.97, 9.77], [13.49, 2.88, 0.06], [1.8, 1.04, 1.51], [12.37, 7.27, 4.08], [8.93, 10.58, 13.81], [12.58, 9.94, 11.46], [8.26, 1.46, 5.95], [13.81, 11.42, 7.8], [4.06, 14.18, 6.94], [13.34, 9.51, 0.33], [5.07, 3.83, 12.59], [11.18, 12.7, 1.75], [11.36, 13.55, 9.95], [8.71, 2.86, 12.59], [10.49, 10.72, 5.27], [4.66, 3.02, 3.92], [14.6, 0.5, 9.1], [1.86, 11.84, 0.82], [1.47, 6.38, 6.3], [11.09, 2.76, 3.46], [9.56, 9.11, 1.81], [9.76, 6.99, 11.31], [6.36, 6.76, 4.02], [9.5, 5.4, 5.9], [5.86, 0.2, 10.46], [5.0, 10.87, 9.0], [1.22, 0.35, 5.54], [11.41, 5.71, 0.44], [14.29, 11.67, 3.75], [5.52, 13.69, 14.25]]}}, "density": {"method": "The volume that VASP's r²SCAN+rVV10 gave after the learned potential's quench.", "known_error": "It was about 4% under the measured density in 32 chalcogenide glasses and films.", "g_per_cm3": 5.61}, "thermal_conductivity": {"method": "Calculated by the harmonic theory of Allen and Feldman, in r²SCAN+rVV10 without spin, by our plane-wave PAW DFT code. That relaxed the cell's atoms again at its volume, to 0.003 eV/Å, and found its force constants by perturbation theory, at 300 eV and Γ. They were interpolated to 4×4×4 wavevectors. The long-ranged forces of the Born charges are left out in this cell, where the filled and empty levels at that k-point, which may be a defect's, lie within 0.5 eV, and the levels there are smeared by 0.05 eV. A mode's diffusivity sums its couplings to the others by the heat flux, and we gave that sum's delta function a Gaussian's standard deviation of 0.3 meV, which is four spacings of the lower half of the modes. The modes have Bose–Einstein statistics, and the structure is frozen at every temperature. Anharmonicity, the long free paths of sound waves, any electrons' heat and a film's interfaces are left out.", "known_error": "It usually reads low, and it failed its check on changes. For about 35 chalcogenide glasses and films at room temperature, it gave a median of about 0.75 of the measured value, and 0.6 to 1.15 for eight in ten. Most bulk selenides read about 0.7, as did Ge₂Sb₂Te₅, the best-measured film, while one laboratory's films and two Te-rich glasses mostly read high. It followed the changes among bulk Ge–Ga–Se glasses, but among like tellurides it did worse than assuming none. Other temperatures are unchecked, and many such glasses soften or crystallise below 600 K.", "cautions": ["Some of these results are doubtful; see the notes after them."], "at_300_k_w_per_m_k": 0.17, "along_x_y_and_z_at_300_k_w_per_m_k": [0.183, 0.158, 0.169], "by_temperature_w_per_m_k": {"100 K": 0.158, "150 K": 0.165, "200 K": 0.168, "250 K": 0.169, "300 K": 0.17, "400 K": 0.171, "500 K": 0.171, "600 K": 0.171}, "notes_on_the_results": {"cautions": ["In this cell, some interpolated modes away from Γ are imaginary, and are left out."]}}, "notes_on_the_results": {"remarks": ["3 of the 6 melts showed Bragg peaks at first, and ended amorphous only when cooled again, faster."]}, "run_times": ["r²SCAN+rVV10 relaxation, perturbation theory and Allen–Feldman sums in our DFT code (103 atoms): 2,804 s on 16 vCPUs (AMD EPYC)."]}